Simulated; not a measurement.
{"formula": "Ba2AmB6O12", "space_group": "R-3", "property": "refractive index and optical absorption", "method": {"name": "r²SCAN by independent particles, moved to HSE06's gap, without excitons, local fields, phonons or spin–orbit coupling", "program": "dft", "known_error": "In our test on PbTe, whose gap spin–orbit coupling nearly closes, this method falsely made it a solar cell of 28% efficiency."}, "notes": ["Spin–orbit coupling, which is left out, splits a partly filled f shell, and may change the gap and this spectrum markedly.", "The onsets share the error of HSE06's gap. We have no test on such magnets, and in our tests on four magnetic dioxides of actinides HSE06 missed the measured gap by 0.3 eV on average.", "The remaining notes are on the crystal's structure and ground state.", "Nearly all the compounds of Am from which the hull is built are copies of like elements' compounds, so a missing competing phase is likelier than usual.", "A partly filled 5f shell has several states in r²SCAN, and a calculation can end in one that is up to 0.1 eV per atom above the lowest, with another gap and another ranking of the magnetic orders. In our tests against measurement, r²SCAN bound trivalent americium too weakly, by about 0.8 eV for each Am atom, and tetravalent by 0.4. So it can make americium divalent where it really isn't.", "The ground state's moments on americium are the spins alone, without the orbital moments that spin–orbit coupling brings. In trivalent americium, the usual kind, the orbital moment cancels the spin, so americium may really have no moment.", "r²SCAN puts the filled 5f levels of americium too high and the empty ones too low, so the real gap may be much wider than r²SCAN's, as it was by 1.5 to 2 eV in our tests of three dioxides.", "With spin–orbit coupling a gap in r²SCAN is usually too narrow, so it needn't be nearer the real one than the gap without.", "r²SCAN can choose the wrong magnetic order, or give one to a crystal that really has none."], "caution": "Some of these results are doubtful; see the notes after them.", "values": {"refractive_index_at_long_wavelengths": 1.74, "electronic_permittivity": 3.01, "refractive_index_at_589_nm": 1.81, "refractive_index_at_589_nm_by_polarisation": {"across c": 1.83, "along c": 1.78}, "birefringence_at_long_wavelengths": 0.072, "birefringence_at_589_nm": 0.056, "abbe_number": null, "onset_of_direct_absorption_at_1_per_μm_eV": 2.36, "onset_above_band_gap_eV": 0.97, "onset_of_direct_absorption_at_10_per_μm_eV": 3.05, "direct_absorption_at_589_nm_per_μm": 0.54, "efficiency_of_an_ideal_solar_cell_0.5_μm_thick_by_direct_absorption_percent": 14.3}, "structure": {"cell": {"a": 7.223, "c": 18.6}, "sites": [["Ba", "6c", 0, 0, 0.2041], ["Am", "3a", 0, 0, 0], ["B", "18f", 0.0401, 0.2141, 0.5802], ["O", "18f", -0.0051, 0.7391, 0.0915], ["O", "18f", 0.0385, 0.2075, 0.4177]], "relaxed_in": "r²SCAN", "starting_structure": "a guess, made by putting other elements into another crystal's structure, with its cell estimated from like compounds, by learned potentials and a fit to DFT's volumes"}, "ground_state": {"method": "r²SCAN", "program": "dft", "energy_above_hull_meV_per_atom": 29, "magnetic_order": "ferromagnetic", "kind_of_order_is_decided_in_this_method": false}, "notes_on_the_results": {"notes": ["Spin–orbit coupling takes much of r²SCAN's gap, so this spectrum, which lacks it, may be far from the real one.", "Every transition is moved up by 1.26 eV, which makes the least direct gap 1.45 eV, as in HSE06. The band gap in HSE06 is 1.39 eV, and without phonons nothing is absorbed between the two.", "The transition across r²SCAN's least direct gap, at Γ, is forbidden or nearly so: its Kane energy 2|p|²/m is under 0.01 eV. No transition at that point up to 3.0 eV higher has a mean Kane energy of 1 eV.", "Direct absorption that is under 1 per μm, but can still matter in a thick piece, begins at the least direct gap of 1.45 eV.", "Up to 8 eV, the mean ε₂, smoothed by 0.1 eV, has peaks of 1.2 at 3.1 eV and 0.52 at 4.3 eV.", "Light of 589 nm lies above the direct gap, so the index there is the real part of a complex one, which we haven't tested and which can change fast with the wavelength. The mean index rises by 0.0968 from 656 to 486 nm, for an Abbe number of 8.4, which doesn't count, since the crystal absorbs at or near those wavelengths.", "Sunlight (AM1.5G) offers 33.2 mA/cm² above the band gap of 1.39 eV, of which a film 500 nm thick on a mirror, with no reflection at its front, absorbs 14.4 by direct transitions. With only the radiative loss of a perfect absorber with that gap, a film's efficiency would be 14.3%. That is as uncertain as the absorption near the edge.", "The shift exceeds the gap that it corrects, so the strength of the absorption near the edge is uncertain. Where that absorption is strong, the index is uncertain too, even at long wavelengths. In a magnet one shift for all transitions is crude, and those within an ion's own shell, which colour many such crystals, are missing. With Am, spin–orbit coupling could lower the edge by anything from almost nothing to about 1.2 eV, and no value from this spectrum is corrected for that. If p, d or f levels of Am form a band edge, spin–orbit coupling mixes them, which can brighten a weak or forbidden transition, though not one that parity forbids. r²SCAN misplaces the f levels of Am, so the transitions from or to them are unreliable.", "The remaining notes are on the crystal's structure and ground state.", "The magnetic order is undecided, since the lowest states are too close to rank with confidence. The spins lie 7.2 Å or more apart and hardly couple, so they would be paramagnetic at all but the lowest temperatures.", "The gap depends on the order: in r²SCAN and on the same k-points, another state, with opposed spins and no net moment, has a gap that is 0.08 eV wider."]}, "run_times": {"this_property": ["HSE06 single point with band energies (21 atoms, 3×3×3 k-mesh, bands at 3 k-points, spin-polarised): 5.0 min on 16 vCPUs (Intel Xeon).", "PBEsol+U single point (21 atoms, 2×2×2 k-mesh, spin-polarised): 19 s on 4 vCPUs (Intel Xeon).", "HSE06 single point (21 atoms, 3×3×3 k-mesh, spin-polarised): 2.1 min on 16 vCPUs (Intel Xeon).", "r²SCAN single point with independent-particle optics, 2 runs (21 atoms, 150 k-points, spin-polarised): 90 s (1 k-point for the optics, 47 empty bands) and 23 min (84 empty bands, k·p interpolation between the k-points) on 16 vCPUs (Intel Xeon).", "Together these used 8.6 vCPU-hours."]}}